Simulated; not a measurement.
{"formula": "K(NH3)OH", "space_group": "C2/m", "property": "refractive index and optical absorption", "method": {"name": "r²SCAN+rVV10 by independent particles, moved to HSE06's gap, without excitons, local fields, phonons or spin–orbit coupling", "program": "dft", "known_error": "In our tests on 54 crystals with direct gaps over 1.2 eV, it missed the refractive index measured below the gap by 3% on average, while Abbe numbers were about a quarter too high, and absorption near the edge was often only half the measured."}, "notes": ["Local fields would lower the index and the absorption most for light polarised perpendicular to its layers. In our tests on four layered semiconductors, that index less the one within the layers was 0.2 to 0.6 too high, so a large birefringence may be half the real one, and a small one many times too small or of the wrong sign.", "The remaining notes are on the crystal's structure and ground state.", "The gap in r²SCAN+rVV10 is typically 20 to 30% too narrow, by our tests."], "structure": {"cell": {"a": 8.43, "b": 4.877, "c": 7.887, "beta": 115.9}, "sites": [["K", "4i", 0.0915, 0, 0.3322], ["O", "4i", 0.2361, 0, 0.7049], ["N", "4i", 0.3643, 0, 0.1494], ["H", "4i", 0.3159, 0, 0.0059], ["H", "4i", 0.3641, 0, 0.7609], ["H", "8j", 0.1838, 0.3292, 0.8118]], "relaxed_in": "r²SCAN+rVV10", "starting_structure": "a calculated one from the Alexandria database"}, "values": {"refractive_index_at_long_wavelengths": 1.51, "electronic_permittivity": 2.28, "refractive_index_at_589_nm": 1.52, "refractive_index_at_589_nm_by_polarisation": {"nearly perpendicular to the ab plane": 1.52, "along b": 1.52, "at 9° from a": 1.53}, "birefringence_at_long_wavelengths": 0.012, "birefringence_at_589_nm": 0.012, "abbe_number": 55, "onset_of_direct_absorption_at_1_per_μm_eV": 5.89, "onset_above_band_gap_eV": 0.23, "onset_of_direct_absorption_at_10_per_μm_eV": 6.59, "direct_absorption_at_589_nm_per_μm": 0, "efficiency_of_an_ideal_solar_cell_0.5_μm_thick_by_direct_absorption_percent": 0.0}, "ground_state": {"method": "r²SCAN+rVV10", "program": "dft", "energy_above_hull_meV_per_atom": 12, "magnetic_order": "none"}, "notes_on_the_results": {"notes": ["Every transition is moved up by 1.24 eV, which makes the least direct gap 5.73 eV, as in HSE06. The band gap in HSE06 is 5.66 eV, and without phonons nothing is absorbed between the two.", "The transition across r²SCAN+rVV10's least direct gap, at Γ, is forbidden or nearly so: its Kane energy 2|p|²/m is under 0.01 eV. The first transition at that point whose mean Kane energy is 1 eV or more lies 0.14 eV higher.", "Some polarisation reaches 1 per μm at 5.85 eV, and at 6.46 eV all of them do, a spread of 0.61 eV. The first polarisation lies at 7° from c and the last nearly perpendicular to the bc plane, 89° apart.", "Up to 13 eV, the mean ε₂, smoothed by 0.1 eV, has peaks of 1.8 at 7.8 eV, 1.9 at 9.1 eV, 1.8 at 10.1 eV and 1.5 at 11.4 eV.", "The onsets share the error of HSE06's gap. In our tests on crystals other than halides to which it gave 4 to 6 eV, HSE06 missed 14 measured band gaps by 0.4 eV on average, nearly always too narrow, and 28 edges of absorption by as much, either way."]}, "run_times": {"this_property": ["HSE06 single point with band energies (14 atoms, 48 k-points, bands at 5 k-points): 7 s on 16 vCPUs (Intel Xeon).", "r²SCAN+rVV10 single point with independent-particle optics (14 atoms, 120 k-points, 30-point k-mesh for the optics, 60 bands, k·p interpolation between the k-points): 61 s on 4 vCPUs (Intel Xeon).", "r²SCAN+rVV10 single point with independent-particle optics (14 atoms, 120 k-points, 1 k-point for the optics, 23 empty bands): 38 s on 4 vCPUs (Intel Xeon).", "Together these used 8.5 vCPU-minutes."]}}